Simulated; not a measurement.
{"formula": "KTlMn2Br6", "space_group": "C2/c", "property": "orbital make-up of the electronic states", "method": {"name": "r²SCAN+U+rVV10 (U = 1.7 eV on Mn), with Löwdin's projections of the states", "program": "our DFT code", "known_error": "In our tests on eleven compounds of Cr to Ni, VASP's U, which acts on other orbitals than our DFT code's, gave the d states 1 to 9 points more of the valence edge, in one made the lowest empty state another band's, and moved the d states' centre up by up to 0.4 eV and the anion's p down by up to 0.6 in the five where those were compared, while another choice of orbitals often changes a share by 10 to 60% of itself."}, "notes": ["Our DFT code projects the states on free atoms' orbitals, made orthogonal by Löwdin's method, and our own script averages over energy, so counts and shares are approximate.", "A shell's centre is the mean energy of the middle 80% of its filled states, over all its element's atoms, and its marks are the means around their 10% and 90% points. Its count includes its share of the bonds, so a formally empty shell has one too.", "Energies are from the valence-band top, and states are counted down to −12 eV, or −17 for K 3p, Tl 6s, Tl 6p and Br 4p. A shell may have gaps between its marks, so its centre is a mean and needn't be a level. Weight in a distant band can pull a mark far out, and the centre too.", "The U lowers the filled states of the shell that it acts on and raises the empty ones, so these figures depend on its size.", "The shares of the highest filled and the lowest empty state are means over any states that are degenerate with them. Those within 0.3 eV can differ, since a flatter band nearby can outweigh that state.", "The rest of the states lies in shells that aren't named, such as most elements' outer s, or in no orbital, as between the atoms. Most metals' empty p shells aren't projected on, so their neighbours' counts and shares take in part of that weight.", "These states are calculated without spin–orbit coupling, which would split Br 4p and Tl 6p.", "The remaining notes are on the crystal's structure and ground state.", "In our tests on five chlorides and bromides, the gap in r²SCAN with a U was up to 1.5 eV too narrow.", "With spin–orbit coupling a gap in r²SCAN+U+rVV10 is usually too narrow, so it needn't be nearer the real one than the gap without.", "r²SCAN+U+rVV10 can choose the wrong magnetic order, or give one to a crystal that really has none."], "caution": "The crystal's structure or ground state is in some doubt; see the notes after the results.", "structure": {"cell": {"a": 14.953, "b": 11.758, "c": 7.732, "beta": 104.34}, "sites": [["K", "4e", 0, 0.1736, 0.25], ["Tl", "4e", 0, 0.5445, 0.25], ["Mn", "8f", 0.2024, 0.1095, 0.7347], ["Br", "8f", 0.1338, 0.3608, 0.1122], ["Br", "8f", 0.1374, 0.2923, 0.6014], ["Br", "8f", 0.1299, 0.0365, -0.0121]], "relaxed_in": "r²SCAN+U+rVV10 (U = 1.7 eV on Mn)", "starting_structure": "a calculated one from the Alexandria database"}, "values": {"filled_shells": {"K 3p": {"electrons_per_atom": 6.0, "centre_eV": -12.52, "lower_mark_eV": -12.6, "upper_mark_eV": -12.5}, "Tl 6s": {"electrons_per_atom": 1.9, "centre_eV": -3.33, "lower_mark_eV": -5.0, "upper_mark_eV": -0.2}, "Tl 6p": {"electrons_per_atom": 0.9, "centre_eV": null, "lower_mark_eV": null, "upper_mark_eV": -1.1}, "Mn 3d": {"electrons_per_atom": 5.2, "centre_eV": -3.42, "lower_mark_eV": -4.2, "upper_mark_eV": -1.3}, "Br 4p": {"electrons_per_atom": 5.6, "centre_eV": -1.95, "lower_mark_eV": -3.8, "upper_mark_eV": -0.8}}, "shares_within_0.3_eV_of_the_valence_band_top_percent": {"Br 4p": 70, "Tl 6s": 22, "Mn 3d": 6, "Tl 6p": 1, "the rest": 1}, "shares_within_0.3_eV_of_the_conduction_band_bottom_percent": {"Mn 3d": 44, "Tl 6p": 28, "Br 4p": 6, "the rest": 22}, "shares_of_the_highest_filled_state_percent": {"Br 4p": 69, "Tl 6s": 23, "Mn 3d": 6, "Tl 6p": 1, "the rest": 1}, "shares_of_the_lowest_empty_state_percent": {"Tl 6p": 38, "Mn 3d": 20, "Br 4p": 7, "Tl 6s": 1, "the rest": 34}}, "ground_state": {"method": "r²SCAN+U+rVV10", "program": "our DFT code", "energy_above_hull_meV_per_atom": 91, "magnetic_order": "antiferromagnetic"}, "notes_on_the_results": {"notes": ["Part of Tl 6p lies far down, among the s bands, which pull its lower mark down to −14.1 eV, and can pull its centre too, which comes out at −4.51 eV, so neither is given as a value.", "The highest energy at which K 3p holds most of the states is −12.46 eV, and the next band begins 2.50 eV above that.", "The remaining notes are on the crystal's structure and ground state.", "The crystal's relaxation moved far from the starting structure.", "The ground state's band edges weren't searched for again with spin–orbit coupling, so its gap with that may be too wide."]}, "run_times": {"this_property": ["Our DFT code, r²SCAN+U+rVV10 single point with density of states (40 atoms, 36 k-points, 160-point k-mesh for the density of states, spin-polarised): 8.5 min on 16 vCPUs (Intel Xeon)."]}}